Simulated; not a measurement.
{"formula": "Ag2Mn2InS6", "space_group": "C2/m", "property": "electric field gradients and quadrupole couplings", "method": {"name": "r²SCAN", "program": "dft", "known_error": "In our tests on 74 crystals, none a known magnet or with a U, 83 quadrupole couplings lay typically 10% from the measured ones, but small ones can be far off, and in four salts with nearly degenerate d orbitals Fe's Mössbauer splittings were mostly 1.6 to 3 times too large."}, "notes": ["The gradients are for atoms at rest. Vzz is the tensor's principal value of largest size. A coupling is the size of eQVzz/h, for the isotope's tabulated quadrupole moment Q (Stone, IAEA, INDC(NDS)-0833, 2021). A site's number counts its element's sites in the structure's order.", "Spin–orbit coupling is left out, which can move the gradients at and beside In. In our tests it moved some heavy elements' by next to nothing, and Bi's in Bi₂Se₃ by over half.", "The gradients are those of the magnetic state, whose order, uneven filling of the orbitals or slight distortion can give a site a gradient or an asymmetry that the structure's symmetry forbids. Where it makes a site's atoms differ, the largest is given. An NQR line leaves out the hyperfine field of that order, which would split it.", "The remaining notes are on the crystal's structure and ground state.", "Without a U, r²SCAN can turn an insulating sulfide or selenide with moments into a metal, as r²SCAN did GaV₄S₈ in our tests, though most such metals had no gap in HSE06 either.", "r²SCAN can give a metal moments that are too large, or that the real one lacks, and can choose the wrong order."], "caution": "Some of these results are doubtful; see the notes after them.", "structure": {"cell": {"a": 6.208, "b": 10.829, "c": 6.61, "beta": 107.16}, "sites": [["Ag", "4g", 0, 0.1584, 0], ["Mn", "4h", 0, 0.3335, 0.5], ["In", "2c", 0, 0, 0.5], ["S", "4i", 0.286, 0, 0.2816], ["S", "8j", 0.2394, 0.18, 0.7202]], "relaxed_in": "r²SCAN", "starting_structure": "a calculated one from the Alexandria database"}, "values": {"sites": {"Ag": {"Vzz_1e21_V_per_m2": -0.87, "asymmetry": 0.87}, "Mn": {"Vzz_1e21_V_per_m2": -0.34, "asymmetry": 0.76, "isotope": "55Mn", "quadrupole_coupling_size_MHz": 2.71, "highest_NQR_line_MHz": 0.746}, "In": {"Vzz_1e21_V_per_m2": 3.5, "asymmetry": 0.86, "Vzz_axis": "at 83° to its shortest bond (to S)", "isotope": "115In", "quadrupole_coupling_size_MHz": 65.3, "highest_NQR_line_MHz": 10.2}, "S1": {"Vzz_1e21_V_per_m2": -4.29, "asymmetry": 0.32, "isotope": "33S", "quadrupole_coupling_size_MHz": 7.2, "highest_NQR_line_MHz": 3.66}, "S2": {"Vzz_1e21_V_per_m2": 1.78, "asymmetry": 0.8, "isotope": "33S", "quadrupole_coupling_size_MHz": 2.99, "highest_NQR_line_MHz": 1.65}}}, "ground_state": {"method": "r²SCAN", "program": "dft", "energy_above_hull_meV_per_atom": 54, "magnetic_order": "ferromagnetic"}, "notes_on_the_results": {"notes": ["By Löwdin's projections, In's p orbital along the axis of Vzz holds 0.52 electrons, and the two across it 0.55 each on average. These counts move charge from anions to cations, so they compare only between sites with like neighbours, and to about 0.03 electron. In our tests an imbalance of under 0.2 electron followed the gradient poorly.", "At Ag, Mn, S1 and S2, a coarser mesh of k-points may change the gradient by up to a quarter, or by 0.04 × 10²¹ V/m² where it is small.", "Where the asymmetry is near 1, Vzz's sign and axis say little."]}, "run_times": {"this_property": ["r²SCAN single point with electric field gradients, 2 runs (11 atoms, spin-polarised): 54 s (448 k-points) and 97 s (840 k-points) on 16 vCPUs (Intel Xeon).", "r²SCAN single point (11 atoms, 8×8×8 k-mesh, spin-polarised): 50 s on 16 vCPUs (AMD EPYC).", "Together these used 54 vCPU-minutes."]}}